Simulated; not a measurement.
{"formula": "Sc3GaC", "space_group": "Pm-3m", "property": "Seebeck coefficient against doping and temperature", "of": {"carriers": "electrons"}, "method": {"name": "Boltzmann equation at a constant relaxation time, on r²SCAN's bands with spin–orbit coupling", "program": "The DFT code and BoltzTraP2 26.3.1", "known_error": "In our tests on six undoped semimetals at 300 K, it had the wrong sign in four, and missed the measured coefficients by 9 to 177 μV/K. In later tests with the DFT code on ScAs and WSi₂, whose bands overlap by over 1 eV, it had the right signs, and missed their small coefficients by up to 7 μV/K. Our only test on a doped crystal whose bands overlap by over 0.1 eV in r²SCAN was Cu₃SbSe₄, which is really a semiconductor, and there it missed measured coefficients by up to 340 μV/K."}, "notes": ["BoltzTraP2 interpolated the bands from 85 k-points that symmetry leaves distinct, and misses further points near the edges by about 2 meV.", "Each mass is that of one parabolic band with as many electrons and the same conductivity or Seebeck coefficient. Those are of the electrons alone, and count the undoped crystal's own among them.", "While one sign of carrier conducts, the coefficient depends on how the relaxation time changes with energy, and not on its length. The second set of values has scattering in proportion to the density of states, which in doped crystals missed measurements by more, nearly always falling short, and sometimes had the wrong sign. Among undoped semimetals it had the measured sign in CoSi, NbP, NbAs, TaAs and ScAs, but on r²SCAN's bands not in Fe₂VAl.", "Doping only moves the Fermi level in the static crystal's bands, which is crude at 10²¹ per cm³. Phonon drag and polarons are left out, and whether the crystal can be so doped or so heated isn't calculated."], "caution": "Some of these results are doubtful; see the notes after them.", "values": {"net_doping_per_cm3": [1e+18, 1e+19, 1e+20, 1e+21], "seebeck_coefficient_microvolt_per_K": {"300 K": [-34, -36, -49, -43], "600 K": [-22, -24, -45, -78], "900 K": [-10, -12, -29, -95]}, "seebeck_coefficient_with_scattering_by_density_of_states_microvolt_per_K": {"300 K": [20, 20, 11, -17], "600 K": [10, 10, 7, -25], "900 K": [-3, -3, -4, -26]}, "conductivity_over_relaxation_time_1e18_per_ohm_m_s": {"300 K": [9.5, 9.6, 11, 29], "600 K": [13, 13, 13, 29], "900 K": [18, 18, 18, 30]}, "undoped_seebeck_coefficient_microvolt_per_K": {"300 K": -34, "600 K": -22, "900 K": -10}, "undoped_seebeck_coefficient_with_scattering_by_density_of_states_microvolt_per_K": {"300 K": 21, "600 K": 11, "900 K": -3}, "undoped_conductivity_over_relaxation_time_1e18_per_ohm_m_s": {"300 K": 9.5, "600 K": 13, "900 K": 18}, "undoped_carriers_of_each_sign_per_cm3": {"300 K": 8.5e+19, "600 K": 1.6e+20, "900 K": 2.9e+20}, "fermi_level_above_the_conduction_band_bottom_eV": {"300 K": [0.07, 0.08, 0.1, 0.24], "600 K": [0.06, 0.06, 0.08, 0.23], "900 K": [0.06, 0.06, 0.08, 0.21]}, "conductivity_mass_in_electron_masses": {"300 K": [0.43, 0.44, 0.51, 0.97], "600 K": [0.65, 0.65, 0.69, 1.0], "900 K": [0.84, 0.84, 0.86, 1.1]}, "seebeck_mass_in_electron_masses": {"300 K": [0.97, 0.98, 1.1, 1.5], "600 K": [1.2, 1.2, 1.2, 1.5], "900 K": [1.4, 1.4, 1.4, 1.6]}, "highest_power_factor_over_relaxation_time_1e10_W_per_m_K2_s": {"300 K": 5.5, "600 K": 18, "900 K": 27}, "doping_at_that_power_factor_per_cm3": {"300 K": 1e+21, "600 K": 1e+21, "900 K": 1e+21}, "seebeck_coefficient_at_that_power_factor_microvolt_per_K": {"300 K": -43, "600 K": -78, "900 K": -95}, "overlap_of_these_bands_eV": 0.16}, "structure": {"cell": {"a": 4.467}, "sites": [["Sc", "3c", 0, 0.5, 0.5], ["Ga", "1a", 0, 0, 0], ["C", "1b", 0.5, 0.5, 0.5]], "relaxed_in": "r²SCAN", "starting_structure": "a calculated one from the Materials Project"}, "ground_state": {"method": "r²SCAN", "program": "dft", "energy_above_hull_meV_per_atom": 0, "magnetic_order": "none"}, "notes_on_the_results": {"notes": ["The undoped crystal's own electrons and holes change the coefficient by 10 μV/K or more up to 10²⁰ per cm³ at 300 K, up to 10²⁰ at 600 K and up to 10²¹ at 900 K, and the second set's often at heavier doping and lower temperature too. Those values hang on the overlap, and on giving electrons and holes the same relaxation time. r²SCAN can close a real gap. HSE06 gives these bands no gap.", "The bands have an overlap of 0.16 eV, against an overlap of 0.17 eV without spin–orbit coupling. A narrow gap or an overlap can change much with the method, and these results with it.", "Within 0.3 eV of their bottom, the conduction bands have minima at a point near k = (0.17, 0, 0) (6 valleys). Here k is in the reciprocal axes of the conventional cell. Valleys with a barrier of under 15 meV between them count as one.", "If the real crystal has a gap, even HSE06 may leave it too narrow or closed, since the structure was relaxed without one, which can move the bonds that set it.", "The undoped values hang on the overlap, and the coefficient above all on the assumption that electrons and holes have the same relaxation time. At 300 and 600 K the two sets disagree even in its sign, so the bands alone don't settle it.", "The highest power factor is sought among the dopings of 10¹⁷ to 10²¹ per cm³ that give the coefficient the carriers' own sign, and leave the Fermi level within 0.5 eV of the overlap. At 300, 600 and 900 K it is still rising at one of those limits. At 300, 600 and 900 K its coefficient is under 100 μV/K in size, so the carriers' own conduction of heat would leave a poor thermoelectric.", "The remaining notes are on the crystal's structure and ground state.", "The ground state's bands, in r²SCAN, touch or overlap only slightly, and that functional can close a real gap."]}, "run_times": {"this_property": ["r²SCAN+SOC single point with band energies, 3 runs (5 atoms, 9×9×9 k-mesh): from 13 s (bands at 6 k-points) to 15 s (bands at 35 k-points) on 4 vCPUs (AMD EPYC), summing to 43 s.", "r²SCAN+SOC single point with band energies (5 atoms, 9×9×9 k-mesh, bands at 40 k-points): 6 s on 16 vCPUs (AMD EPYC).", "BoltzTraP2, band interpolation and Boltzmann transport (5 atoms, 8 bands, 85 irreducible k-points): 15 s on 4 vCPUs (AMD EPYC).", "BoltzTraP2, band interpolation and search for valleys (5 atoms, 8 bands, 85 irreducible k-points): 12 s on 4 vCPUs (AMD EPYC).", "Together these used 6.3 vCPU-minutes."]}}